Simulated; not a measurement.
{"formula": "NbFe2B4", "space_group": "Immm", "property": "Bader charges", "method": {"name": "r²SCAN, with Bader's analysis of the density", "program": "our DFT code", "known_error": "In our tests on over 100 crystals, our DFT code's and VASP's mean charges of an element differed by 0.01 e in the median, and by about 0.3 e at most, in perchlorates, where our DFT code's match a calculation with all the electrons."}, "notes": ["Sites are numbered by element in the order of the structure's list, and are given only where an element's atoms differ by 0.05 e or more.", "A Bader charge is not an oxidation state: in a salt it's usually smaller, and in an alloy it also counts how the atoms share the space.", "Our own script averages the atoms' charges, and gives any maximum of the density on a bond between two like atoms of a non-metal or metalloid to those atoms.", "Electrons between the atoms, as in an electride, count as an atom's unless the density has a maximum there.", "The remaining notes are on the crystal's structure and ground state.", "r²SCAN puts the magnetic metals Cr, Fe and Co too low in energy beside many of their compounds, so one that has been made can seem unstable, most of all where that element is among its competing phases.", "r²SCAN can give a metal moments that are too large, or that the real one lacks, and can choose the wrong order."], "caution": "The crystal's structure or ground state is in some doubt; see the notes after the results.", "values": {"mean_charges_e": {"Nb": 1.49, "Fe": 0.53, "B": -0.64}, "charges_of_unlike_sites_e": {"B1": -0.77, "B2": -0.5}, "mean_basin_volumes_Å3": {"Nb": 10.6, "Fe": 9.4, "B": 7.8}}, "structure": {"cell": {"a": 2.999, "b": 3.187, "c": 12.718}, "sites": [["Nb", "2a", 0, 0, 0], ["Fe", "4j", 0.5, 0, 0.1855], ["B", "4i", 0, 0, 0.4265], ["B", "4j", 0.5, 0, 0.3514]], "relaxed_in": "r²SCAN", "starting_structure": "a calculated one, made by putting other elements into a structure from the Materials Project or the Crystallography Open Database and relaxing it with the learned potential PET-OMat"}, "ground_state": {"method": "r²SCAN", "program": "our DFT code", "energy_above_hull_meV_per_atom": 33, "magnetic_order": "antiferromagnetic"}, "notes_on_the_results": {"notes": ["The remaining notes are on the crystal's structure and ground state.", "In its magnetic order, a distortion shifts atoms by up to 0.01 Å, which is averaged out in the structure that is given."]}, "run_times": {"this_property": ["Our DFT code, r²SCAN single point with Bader charges (14 atoms, 768 k-points, spin-polarised): 46 s on 16 vCPUs (AMD EPYC)."]}}